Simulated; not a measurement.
{"material": "amorphous Hf₇₅Si₂₅ oxynitride with 50% N", "nominal_atomic_percent": {"Hf": 28.85, "N": 30.77, "O": 30.77, "Si": 9.62}, "how_its_cells_were_made": "The learned potential PET-MAD-S 1.6 cooled 6 melts of about 104 atoms (starting temperature 4400 to 4500 K) at 96 to 99 K/ps, with its pressure corrected to DFT's, to 45% of their starting temperature, and then to 300 K in a few ps. VASP, in r²SCAN+rVV10 without spin, then relaxed each glass's atoms and volume at 0 K. Springs kept the hot anions from pairing. So fast a quench leaves more disorder than a real glass has, and the composition may really crystallise or unmix.", "cell": "Number 6 of 6. One cell's values scatter about the glass's.", "atoms_in_the_cell": {"Hf": 30, "N": 32, "O": 32, "Si": 10}, "structure": {"method": "A learned potential's quench, last relaxed in r²SCAN+rVV10 by our DFT code.", "cubic_cell_side_angstrom": 10.818, "positions_angstrom": {"Hf": [[3.92, 4.34, 8.87], [4.49, 8.96, 1.2], [7.47, 8.91, 3.74], [10.49, 7.52, 3.72], [7.62, 4.63, 7.6], [5.1, 0.61, 3.49], [3.11, 1.56, 6.12], [5.75, 6.74, 6.69], [10.66, 4.09, 4.69], [8.77, 3.55, 10.57], [2.39, 5.59, 5.98], [5.15, 6.53, 3.51], [0.94, 3.59, 0.79], [2.31, 6.24, 0.13], [6.31, 1.79, 8.15], [8.07, 1.47, 4.73], [2.71, 10.54, 9.28], [3.15, 3.38, 3.05], [8.09, 0.09, 1.43], [10.0, 8.79, 6.46], [6.36, 3.41, 2.02], [8.54, 6.14, 1.78], [0.76, 8.99, 0.76], [0.0, 0.32, 4.2], [5.46, 9.98, 6.27], [1.08, 2.99, 8.48], [9.14, 7.01, 9.23], [6.1, 6.47, 10.41], [5.53, 3.82, 5.11], [2.53, 9.31, 4.09]], "N": [[4.36, 5.59, 5.56], [9.96, 2.27, 4.23], [6.92, 5.43, 5.52], [8.8, 7.72, 5.24], [1.87, 9.0, 8.15], [9.37, 5.53, 3.64], [0.9, 7.38, 2.02], [6.69, 10.66, 4.84], [7.84, 2.01, 6.75], [0.98, 10.31, 2.6], [7.54, 6.72, 8.04], [0.49, 7.32, 10.11], [2.21, 5.06, 1.9], [4.94, 2.02, 1.58], [3.53, 10.47, 2.4], [9.28, 4.94, 6.14], [10.7, 7.03, 7.45], [0.42, 9.06, 4.91], [3.9, 10.45, 5.11], [1.74, 10.79, 0.11], [3.38, 7.58, 3.11], [2.59, 6.51, 8.07], [1.96, 4.3, 9.94], [4.18, 2.29, 4.53], [1.17, 6.11, 4.38], [1.93, 2.16, 1.9], [4.99, 4.57, 3.06], [9.49, 4.92, 8.83], [6.38, 9.99, 2.15], [4.53, 10.62, 10.39], [6.8, 2.64, 3.83], [7.23, 4.85, 0.73]], "O": [[10.47, 2.3, 7.29], [9.05, 0.76, 8.85], [6.48, 1.07, 10.17], [7.12, 6.9, 3.16], [9.98, 4.68, 1.03], [4.63, 0.85, 7.32], [4.19, 5.67, 10.49], [2.82, 8.29, 0.23], [9.86, 10.19, 0.25], [1.93, 3.72, 4.67], [8.82, 10.71, 3.32], [10.65, 2.64, 10.2], [5.63, 3.43, 7.15], [9.07, 8.24, 2.41], [7.65, 9.86, 10.38], [2.92, 3.48, 7.31], [5.89, 8.12, 5.11], [0.81, 4.53, 6.98], [5.37, 7.14, 1.42], [9.55, 0.03, 6.24], [5.65, 8.47, 10.1], [1.53, 0.79, 5.28], [9.46, 9.05, 8.59], [4.62, 8.41, 7.5], [8.12, 7.22, 0.07], [5.5, 5.56, 8.45], [2.07, 1.27, 8.24], [7.35, 3.32, 9.15], [2.73, 7.83, 5.77], [8.13, 2.09, 1.13], [6.5, 10.33, 8.16], [4.56, 2.58, 9.68]], "Si": [[2.1, 0.47, 1.72], [6.09, 10.04, 9.73], [3.05, 8.04, 7.33], [8.44, 6.0, 5.03], [1.15, 7.45, 8.56], [4.99, 1.45, 0.0], [10.3, 5.37, 7.4], [9.08, 10.18, 9.64], [9.26, 1.29, 7.3], [2.03, 6.46, 2.93]]}}, "density": {"method": "The volume that VASP's r²SCAN+rVV10 gave after the learned potential's quench.", "known_error": "It was 4% from the measured density (root mean square) in 45 oxide glasses and dense films.", "g_per_cm3": 8.65}, "thermal_conductivity": {"method": "Calculated by the harmonic theory of Allen and Feldman, in r²SCAN+rVV10 without spin, by our plane-wave PAW DFT code. That relaxed the cell's atoms again at its volume, to 0.003 eV/Å, and found its force constants by perturbation theory, at 500 eV and Γ. They were interpolated to 4×4×4 wavevectors, with the long-ranged forces of the Born charges. A mode's diffusivity sums its couplings to the others by the heat flux, and we gave that sum's delta function a Gaussian's standard deviation of 1.2 meV, which is four spacings of the lower half of the modes. The modes have Bose–Einstein statistics, and the structure is frozen at every temperature. Anharmonicity, the long free paths of sound waves, any electrons' heat and a film's interfaces are left out.", "known_error": "It usually reads low, and it failed its check on films. For about 55 bulk oxide glasses at room temperature, it gave a median 0.8 of the measured value, and 0.65 to 1.1 for eight in ten. About a quarter of those were measured as diffusivities, which we multiplied by our own heat capacities. For 19 oxide and nitride films the median was 0.8 too, but that range was 0.5 to 1.6, and it predicted the changes between one laboratory's films no better than assuming none. In–Zn and In–Ga–Zn oxides read 0.45 to 0.75, and no oxide of Hf or Zr could be checked. Other temperatures are nearly unchecked, and the cold values can be much lower still, as Si₃N₄'s was at 100 K.", "at_300_k_w_per_m_k": 0.774, "along_x_y_and_z_at_300_k_w_per_m_k": [0.821, 0.763, 0.74], "by_temperature_w_per_m_k": {"100 K": 0.381, "150 K": 0.521, "200 K": 0.631, "250 K": 0.713, "300 K": 0.774, "400 K": 0.854, "500 K": 0.9, "600 K": 0.928}}, "dielectric_response": {"method": "Perturbation theory in r²SCAN+rVV10 by our DFT code, on a shifted 2×2×2 mesh, with the ions' part from the harmonic modes at Γ. One soft mode can dominate that part in a cell.", "known_error": "These weren't themselves checked against measurements. In 356 oxide cells both constants were a median 2% above those of a method in VASP, whose static constant erred by about 25% against measured oxides. That one was 1.6 to 1.8 times too high for five of nine films with much La or Zr, and only 0.4 to 0.6 of the four highest measured constants, those of Nb₂O₅, SrTa₂O₆, LaLuO₃ and a bismuth borate.", "electronic_dielectric_constant": 5.43, "static_dielectric_constant": 23.6, "mean_born_charges_e": {"Hf": 4.84, "N": -3.04, "O": -2.56, "Si": 3.4}}, "run_times": ["r²SCAN+rVV10 relaxation, perturbation theory with a field and Allen–Feldman sums in our DFT code (104 atoms): 868 s on 16 vCPUs (AMD EPYC)."]}